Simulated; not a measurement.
{"formula": "Cs2ZrSe3", "space_group": "Cmcm", "property": "spin–orbit splittings at the band edges", "method": {"name": "r²SCAN with spin–orbit coupling", "program": "dft", "known_error": "In our tests on 11 semiconductors with no atom heavier than tellurium, r²SCAN's split-off energies were typically 5% under the measured ones (in Carrier and Wei, arXiv:cond-mat/0403409), while its gaps are usually too narrow, and its spin splittings have had only one test against measurement (Sakano et al., arXiv:1205.3005)."}, "notes": ["The bands, and so the gap, were made self-consistent with spin–orbit coupling, with no atom moved.", "The crystal has an inversion, which with time reversal keeps every level twofold, so no band's spins are split.", "Coordinates of k are in the reciprocal axes of the conventional cell.", "The remaining notes are on the crystal's structure and ground state.", "The gap in r²SCAN+rVV10 is typically 20 to 30% too narrow, by our tests."], "values": {"r²SCAN_gap_without_the_coupling_eV": 1.69, "r²SCAN_gap_with_the_coupling_eV": 1.67, "valence_top_at": "zone-boundary point k = (1, 0, 0)", "conduction_bottom_at": "zone-boundary point k = (1, 0, 0)", "valence_spin_splitting_meV": 0, "valence_spin_splitting_coefficient_α_eV_Å": 0, "conduction_spin_splitting_meV": 0, "conduction_spin_splitting_coefficient_α_eV_Å": 0}, "structure": {"cell": {"a": 13.004, "b": 9.535, "c": 7.125}, "sites": [["Cs", "8g", 0.1539, 0.1642, 0.25], ["Zr", "4c", 0, 0.5821, 0.25], ["Se", "4c", 0, 0.8426, 0.25], ["Se", "8e", 0.3612, 0, 0]], "relaxed_in": "r²SCAN+rVV10", "starting_structure": "a calculated one from the Materials Project"}, "ground_state": {"method": "r²SCAN+rVV10", "program": "dft", "energy_above_hull_meV_per_atom": 0, "magnetic_order": "none"}, "notes_on_the_results": {"notes": ["Without the coupling, neither edge is a threefold level that lies clear of the other bands, so no split-off energy is given."]}, "run_times": {"this_property": ["r²SCAN single point, 2 runs (12 atoms): 5 s (24 k-points) and 11 s (90 k-points) on 4 vCPUs (AMD EPYC).", "r²SCAN single point with band energies, 2 runs (12 atoms, 24 k-points): 7 s (bands at 4 k-points) and 42 s (bands at 58 k-points) on 4 vCPUs.", "r²SCAN+SOC single point with band energies (12 atoms, 24 k-points, with a search for the band edges over many further k-points): 24 s on 16 vCPUs (AMD EPYC).", "Together these used 11 vCPU-minutes."]}}